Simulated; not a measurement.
{"formula": "YbCu3Fe4O12", "space_group": "Im-3", "property": "a calculation that gave no result", "of": {"calculation": "the spins' linear response", "settings": {"transition": "Curie", "functional": "r2SCAN"}}, "method": {"name": "the spins' linear response, for the crystal as relaxed in r²SCAN+U (U = 3 eV on Cu and 2.5 eV on Fe)", "program": "dft"}, "notes": ["The remaining notes are on the crystal's structure and ground state.", "The measured crystal that matches it was made under high pressure, and may be only metastable at normal pressure.", "r²SCAN binds trivalent Yb too weakly, by about 0.6 eV for each Yb atom beyond its usual error, and divalent YbCl₂ by 0.4, in our tests against measurement. It also puts Yb's filled 4f levels too high, which narrows the gap of a compound of divalent Yb or closes it.", "r²SCAN+U can choose the wrong magnetic order, or give one to a crystal that really has none."], "caution": "The crystal's structure or ground state is in some doubt; see the notes after the results.", "structure": {"cell": {"a": 7.359}, "sites": [["Yb", "2a", 0, 0, 0], ["Cu", "6b", 0, 0.5, 0.5], ["Fe", "8c", 0.25, 0.25, 0.25], ["O", "24g", 0, 0.1652, 0.3075]], "relaxed_in": "r²SCAN+U (U = 3 eV on Cu and 2.5 eV on Fe)", "starting_structure": "a measured one from the Crystallography Open Database"}, "ground_state": {"method": "r²SCAN+U", "program": "dft", "energy_above_hull_meV_per_atom": 59, "magnetic_order": "ferrimagnetic", "kind_of_order_is_decided_in_this_method": false}, "notes_on_the_results": {"notes": ["The calculation in r²SCAN gave no ordering temperature. The response leaves out the U with which the crystal was relaxed. The response couldn't be completed, as happens where a moment dies on the finer mesh or the state is unstable, so there are no values.", "The remaining notes are on the crystal's structure and ground state.", "The magnetic order is undecided, since the runs disagree on how the lowest states rank.", "In its magnetic order, a distortion shifts atoms by up to 0.01 Å, which is averaged out in the structure that is given.", "The electrons with a U may settle in several states, and the search for others didn't end, so a lower one may have been missed.", "The ground state's Fermi level lies about 0.1 eV below a gap of about 0.8 eV, with 2 holes between them for every 40 atoms.", "The crystal comes out as a metal with its U, which suits insulators: a U favours moments, and an order of charges or orbitals that would open a gap can be missed.", "A further run with spin–orbit coupling ended with markedly other moments than the ground state's, which may or may not be the coupling's doing."]}, "run_times": {"this_calculation": ["r²SCAN single point (40 atoms, 36 k-points, spin-polarised, light settings): 33 min on 16 vCPUs (AMD EPYC).", "r²SCAN single point with exchange couplings, with its SCF unconverged, 2 runs (40 atoms, 250 k-points, spin-polarised): 46 min to 1.8 h each on 32 vCPUs (Intel Xeon).", "r²SCAN single point with exchange couplings, out of memory (40 atoms, 250 k-points, spin-polarised): 7 s on 32 vCPUs (AMD EPYC).", "r²SCAN single point with exchange couplings, out of memory (40 atoms, 128 k-points, spin-polarised): 20 s on 16 vCPUs (AMD EPYC).", "r²SCAN single point with exchange couplings, stopped by an error (40 atoms, 54 k-points, spin-polarised): 48 min on 32 vCPUs (AMD EPYC).", "Together these used 115 vCPU-hours."]}}